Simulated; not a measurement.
{"series": "Ions by the loss of Cl from SnH₃₋ₙClₙ, in the gas", "what_changes": "the number of H ligands that Cl replaces, n", "about": "These values are gathered from the members' own records, and the series may have further members that aren't given here. A pair of members is compared in the methods that have both. The methods disagree on it if two put it in opposite orders, each by more than any stated margin, and it's otherwise too close to tell if one is within that margin. Signs are counted likewise. A percentage is null where the mean size is within the margin. Agreement between methods doesn't show that they're right.", "quantities": [{"quantity": "the threshold at 0 K of dissociative attachment, with the electron on what is lost, in eV", "methods_and_checks": ["A threshold is the least energy that an electron has to bring for the parts at rest, with no barrier or resonance calculated, and a negative one means that the step gives out energy. Single points in PySCF, in a triple-zeta basis with diffuse functions (quadruple zeta for CCSD(T)), on ωB97X-D3(BJ) structures, with a shared spin–orbit shift and, unless the value is vertical, zero-point energy. A member may never have been made. Each ion has the lowest form that any start reached. Other isomers weren't searched for, and may lie lower. Thresholds of attachment aren't checked against measurements."], "members": [{"member": "e⁻ + SnH2Cl → SnH2 + Cl⁻", "ωB97M-V": -0.73, "PBE0-D3(BJ)": -0.59, "r²SCAN-D4": -0.53, "B2GP-PLYP-D3(BJ)": -0.71, "CCSD(T)": -0.75}, {"member": "e⁻ + SnHCl2 → SnHCl + Cl⁻", "ωB97M-V": -1.13, "PBE0-D3(BJ)": -1.0, "r²SCAN-D4": -0.93, "B2GP-PLYP-D3(BJ)": -1.13, "CCSD(T)": -1.15}, {"member": "e⁻ + SnCl3 → SnCl2 + Cl⁻", "ωB97M-V": -1.74, "PBE0-D3(BJ)": -1.61, "r²SCAN-D4": -1.56, "B2GP-PLYP-D3(BJ)": -1.77, "CCSD(T)": -1.76}], "agreement": {"margin": 0.05, "all methods": {"on_each_member's_sign": {"agree": 3, "disagree": 0}, "on_each_pair's_order": {"agree": 3, "disagree": 0}}, "PBE0-D3(BJ) against ωB97M-V": {"on_each_member's_sign": {"agree": 3, "disagree": 0}, "on_each_pair's_order": {"agree": 3, "disagree": 0}, "mean_difference": 0.133, "mean_absolute_difference_as_percent_of_the_mean_size": 11.1, "mean_absolute_difference_in_changes_between_members_as_percent_of_their_mean_size": 1.0}, "r²SCAN-D4 against ωB97M-V": {"on_each_member's_sign": {"agree": 3, "disagree": 0}, "on_each_pair's_order": {"agree": 3, "disagree": 0}, "mean_difference": 0.193, "mean_absolute_difference_as_percent_of_the_mean_size": 16.1, "mean_absolute_difference_in_changes_between_members_as_percent_of_their_mean_size": 2.0}, "B2GP-PLYP-D3(BJ) against ωB97M-V": {"on_each_member's_sign": {"agree": 3, "disagree": 0}, "on_each_pair's_order": {"agree": 3, "disagree": 0}, "mean_difference": -0.00333, "mean_absolute_difference_as_percent_of_the_mean_size": 1.4, "mean_absolute_difference_in_changes_between_members_as_percent_of_their_mean_size": 5.0}, "CCSD(T) against ωB97M-V": {"on_each_member's_sign": {"agree": 3, "disagree": 0}, "on_each_pair's_order": {"agree": 3, "disagree": 0}, "mean_difference": -0.02, "mean_absolute_difference_as_percent_of_the_mean_size": 1.7, "mean_absolute_difference_in_changes_between_members_as_percent_of_their_mean_size": 0.0}}}, {"quantity": "the threshold at 0 K of dissociative ionisation, in eV", "methods_and_checks": ["A threshold is the least energy that an electron has to bring for the parts at rest, with no barrier or resonance calculated, and a negative one means that the step gives out energy. Single points in PySCF, in a triple-zeta basis with diffuse functions (quadruple zeta for CCSD(T)), on ωB97X-D3(BJ) structures, with a shared spin–orbit shift and, unless the value is vertical, zero-point energy. A member may never have been made. Each ion has the lowest form that any start reached. Other isomers weren't searched for, and may lie lower. The check that follows covers only the members that are marked as within it. On 16 measured thresholds of dissociative ionisation (of halomethanes, three hydrides and three carbonyls), ωB97M-V is off by a mean of 0.25 eV (2.1%), which passes the limit of 3% that was set beforehand, as do its trends."], "members": [{"member": "e⁻ + SnH2Cl → SnH2⁺ (as loosely held pieces) + Cl + 2 e⁻", "note": "SnH2⁺ has 2 stretched or broken Sn–H bonds (2.47 Å) and 1 new H–H contact at a bonding distance (0.76 Å). Without the long bonds, its pieces are Sn (Hirshfeld charge +0.86) and H2 (Hirshfeld charge +0.14). So this value isn't comparable with an intact ion's.", "ωB97M-V": 10.57, "PBE0-D3(BJ)": 10.68, "r²SCAN-D4": 10.86, "B2GP-PLYP-D3(BJ)": 10.42, "CCSD(T)": 10.52}, {"member": "e⁻ + SnHCl2 → SnHCl⁺ (rearranged) + Cl + 2 e⁻", "note": "SnHCl⁺ has 1 stretched or broken Sn–H bond (3.25 Å) and 1 new Cl–H contact at a bonding distance (1.29 Å). So this value isn't comparable with an intact ion's.", "ωB97M-V": 10.94, "PBE0-D3(BJ)": 11.02, "r²SCAN-D4": 11.25, "B2GP-PLYP-D3(BJ)": 10.85, "CCSD(T)": 10.93}, {"member": "e⁻ + SnCl3 → SnCl2⁺ + Cl + 2 e⁻", "ωB97M-V": 11.79, "PBE0-D3(BJ)": 11.76, "r²SCAN-D4": 11.83, "B2GP-PLYP-D3(BJ)": 11.71, "CCSD(T)": 11.77}], "agreement": {"margin": 0.05, "all methods": {"on_each_member's_sign": {"agree": 3, "disagree": 0}, "on_each_pair's_order": {"agree": 3, "disagree": 0}}, "PBE0-D3(BJ) against ωB97M-V": {"on_each_member's_sign": {"agree": 3, "disagree": 0}, "on_each_pair's_order": {"agree": 3, "disagree": 0}, "mean_difference": 0.0533, "mean_absolute_difference_as_percent_of_the_mean_size": 0.7, "mean_absolute_difference_in_changes_between_members_as_percent_of_their_mean_size": 11.5}, "r²SCAN-D4 against ωB97M-V": {"on_each_member's_sign": {"agree": 3, "disagree": 0}, "on_each_pair's_order": {"agree": 3, "disagree": 0}, "mean_difference": 0.213, "mean_absolute_difference_as_percent_of_the_mean_size": 1.9, "mean_absolute_difference_in_changes_between_members_as_percent_of_their_mean_size": 22.1}, "B2GP-PLYP-D3(BJ) against ωB97M-V": {"on_each_member's_sign": {"agree": 3, "disagree": 0}, "on_each_pair's_order": {"agree": 3, "disagree": 0}, "mean_difference": -0.107, "mean_absolute_difference_as_percent_of_the_mean_size": 1.0, "mean_absolute_difference_in_changes_between_members_as_percent_of_their_mean_size": 5.7}, "CCSD(T) against ωB97M-V": {"on_each_member's_sign": {"agree": 3, "disagree": 0}, "on_each_pair's_order": {"agree": 3, "disagree": 0}, "mean_difference": -0.0267, "mean_absolute_difference_as_percent_of_the_mean_size": 0.2, "mean_absolute_difference_in_changes_between_members_as_percent_of_their_mean_size": 3.3}}}, {"quantity": "the threshold at 0 K of dissociative attachment, with the electron on what remains, in eV", "methods_and_checks": ["A threshold is the least energy that an electron has to bring for the parts at rest, with no barrier or resonance calculated, and a negative one means that the step gives out energy. Single points in PySCF, in a triple-zeta basis with diffuse functions (quadruple zeta for CCSD(T)), on ωB97X-D3(BJ) structures, with a shared spin–orbit shift and, unless the value is vertical, zero-point energy. A member may never have been made. Each ion has the lowest form that any start reached. Other isomers weren't searched for, and may lie lower. Thresholds of attachment aren't checked against measurements."], "members": [{"member": "e⁻ + SnH2Cl → SnH2⁻ + Cl", "ωB97M-V": 1.72, "PBE0-D3(BJ)": 1.69, "r²SCAN-D4": 1.7, "B2GP-PLYP-D3(BJ)": 1.68, "CCSD(T)": 1.6}, {"member": "e⁻ + SnHCl2 → SnHCl⁻ + Cl", "ωB97M-V": 1.05, "PBE0-D3(BJ)": 1.07, "r²SCAN-D4": 1.12, "B2GP-PLYP-D3(BJ)": 1.0, "CCSD(T)": 0.97}, {"member": "e⁻ + SnCl3 → SnCl2⁻ + Cl", "ωB97M-V": 0.25, "PBE0-D3(BJ)": 0.3, "r²SCAN-D4": 0.36, "B2GP-PLYP-D3(BJ)": 0.18, "CCSD(T)": 0.19}], "agreement": {"margin": 0.05, "all methods": {"on_each_member's_sign": {"agree": 3, "disagree": 0}, "on_each_pair's_order": {"agree": 3, "disagree": 0}}, "PBE0-D3(BJ) against ωB97M-V": {"on_each_member's_sign": {"agree": 3, "disagree": 0}, "on_each_pair's_order": {"agree": 3, "disagree": 0}, "mean_difference": 0.0133, "mean_absolute_difference_as_percent_of_the_mean_size": 3.3, "mean_absolute_difference_in_changes_between_members_as_percent_of_their_mean_size": 5.4}, "r²SCAN-D4 against ωB97M-V": {"on_each_member's_sign": {"agree": 3, "disagree": 0}, "on_each_pair's_order": {"agree": 3, "disagree": 0}, "mean_difference": 0.0533, "mean_absolute_difference_as_percent_of_the_mean_size": 6.6, "mean_absolute_difference_in_changes_between_members_as_percent_of_their_mean_size": 8.8}, "B2GP-PLYP-D3(BJ) against ωB97M-V": {"on_each_member's_sign": {"agree": 3, "disagree": 0}, "on_each_pair's_order": {"agree": 3, "disagree": 0}, "mean_difference": -0.0533, "mean_absolute_difference_as_percent_of_the_mean_size": 5.3, "mean_absolute_difference_in_changes_between_members_as_percent_of_their_mean_size": 2.0}, "CCSD(T) against ωB97M-V": {"on_each_member's_sign": {"agree": 3, "disagree": 0}, "on_each_pair's_order": {"agree": 3, "disagree": 0}, "mean_difference": -0.0867, "mean_absolute_difference_as_percent_of_the_mean_size": 8.6, "mean_absolute_difference_in_changes_between_members_as_percent_of_their_mean_size": 4.1}}}]}